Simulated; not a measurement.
{"formula": "Rb3KFe2O8", "space_group": "P-3m1", "property": "refractive index and optical absorption", "method": {"name": "r²SCAN+U by independent particles, moved to HSE06's gap, without excitons, local fields, phonons or spin–orbit coupling", "program": "dft", "known_error": "We have no test on magnets, and in our tests on 54 other crystals with direct gaps over 1.2 eV, it missed the refractive index measured below the gap by 3% on average."}, "notes": ["In a magnet one shift for all transitions is crude, and those within an ion's own shell, which colour many such crystals, are missing.", "The onsets share the error of HSE06's gap. In our tests on 44 magnetic insulators of 3d metals, HSE06 missed the measured gap, mostly an edge of absorption, by 0.7 eV on average, and was usually too wide.", "The remaining notes are on the crystal's structure and ground state.", "In our tests on oxides, the gap in r²SCAN with a U missed measured ones by 0.5 eV on average, and was about as often too wide as too narrow.", "r²SCAN+U can choose the wrong magnetic order, or give one to a crystal that really has none."], "values": {"refractive_index_at_long_wavelengths": 1.85, "electronic_permittivity": 3.44, "refractive_index_at_589_nm": 1.93, "refractive_index_at_589_nm_by_polarisation": {"across c": 1.91, "along c": 1.98}, "birefringence_at_long_wavelengths": 0.061, "birefringence_at_589_nm": 0.07, "abbe_number": 15, "onset_of_direct_absorption_at_1_per_μm_eV": 3.59, "onset_above_band_gap_eV": 0.0, "onset_of_direct_absorption_at_10_per_μm_eV": 3.75, "direct_absorption_at_589_nm_per_μm": 0, "efficiency_of_an_ideal_solar_cell_0.5_μm_thick_by_direct_absorption_percent": 0.9}, "structure": {"cell": {"a": 6.101, "c": 7.936}, "sites": [["Rb", "1a", 0, 0, 0], ["Rb", "2d", "1/3", "2/3", 0.3337], ["K", "1b", 0, 0, 0.5], ["Fe", "2d", "1/3", "2/3", 0.7843], ["O", "2d", "1/3", "2/3", 0.988], ["O", "6i", 0.1879, 0.8121, 0.7092]], "relaxed_in": "r²SCAN+U (U = 2.5 eV on Fe)", "starting_structure": "a calculated one, made by putting other elements into a structure from the Materials Project or the Crystallography Open Database and relaxing it with the learned potential PET-OMat"}, "ground_state": {"method": "r²SCAN+U", "program": "dft", "energy_above_hull_meV_per_atom": 77, "magnetic_order": "antiferromagnetic"}, "notes_on_the_results": {"notes": ["Every transition is moved up by 1.39 eV, which makes the least direct gap 3.59 eV, as in HSE06. That is also its band gap.", "The transition across r²SCAN+U's least direct gap, at L, is weak: its Kane energy 2|p|²/m is 0.05 eV, as a mean over polarisations (0.07 across c and 0.00 along c). The first transition at that point whose mean Kane energy is 1 eV or more lies 2.46 eV higher.", "The polarisations' onsets lie close together: their spread, from where one reaches 1 per μm to where all do, is 0.06 eV.", "Up to 11 eV, the mean ε₂, smoothed by 0.1 eV, has 8 peaks, of which the lowest in energy and the most prominent are 2.3 at 3.9 eV, 5.1 at 4.6 eV, 5.4 at 6.1 eV and 7.1 at 6.9 eV."]}, "run_times": {"this_property": ["HSE06 single point with band energies (14 atoms, 36 k-points, bands at 3 k-points, spin-polarised): 1.9 min on 16 vCPUs (Intel Xeon).", "r²SCAN+U single point with independent-particle optics (14 atoms, 144 k-points, 119 bands, k·p interpolation between the k-points, spin-polarised): 3.0 min on 4 vCPUs (Intel Xeon).", "r²SCAN+U single point with independent-particle optics (14 atoms, 144 k-points, 1 k-point for the optics, 33 empty bands, spin-polarised): 2.3 min on 4 vCPUs (Intel Xeon).", "Together these used 51 vCPU-minutes."]}}